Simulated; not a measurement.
{"formula": "CuSbS2", "space_group": "Pnma", "property": "the electronic and static permittivities, Born charges and optical vibrations at Γ", "method": {"name": "a repeat of the dielectric response, starting from the crystal as relaxed in r²SCAN+rVV10", "program": "VASP 6.6.1", "the_first_calculation_was_run_in": "r²SCAN+rVV10", "as_run": ["The repeat took the electronic permittivity from our DFT code, so it doesn't test that."], "by_quantity": ["static permittivity: r²SCAN+rVV10; with our DFT code's ε∞"], "the_first_calculation_in_general": "Perturbation theory gives the electronic permittivity and, except in most magnets, the Born charges. Where it can't take the ground state's functional, another stands in. Harmonic vibrations give the ions' part. Against measurements, r²SCAN's electronic permittivity was typically 5% off (HSE06's 2%), at worst 31% high or 66% low, and the top frequency 3%. Across 120 crystals, r²SCAN's static permittivity was typically 4% off below 20, and 21% above. Our DFT code gives the electrons' response and force constants. A repeat uses VASP. Our own scripts take slopes where runs give only forces or Berry phases, impose symmetry and sum rules, find the modes, and apply Gonze and Lee's formulas."}, "notes": ["The repeat took the electronic permittivity from our DFT code, so it doesn't test that."], "structure": {"cell": {"a": 6.045, "b": 3.772, "c": 14.409}, "sites": [["Cu", "4c", 0.2458, 0.25, 0.1736], ["Sb", "4c", 0.2738, 0.25, 0.9364], ["S", "4c", 0.1216, 0.25, 0.3224], ["S", "4c", 0.378, 0.25, 0.5986]], "relaxed_in": "r²SCAN+rVV10", "starting_structure": "a measured one from the Crystallography Open Database"}, "values": {"static_permittivity": "23.0 (with our DFT code's ε∞)", "lowest_optical_vibration_at_Γ_in_cm⁻¹": 34, "highest_vibration_at_Γ_without_the_longitudinal_shift_in_cm⁻¹": 346, "highest_vibration_at_Γ_with_the_longitudinal_shift_in_cm⁻¹": 348}, "notes_on_the_results": {"notes": ["The electronic permittivity wasn't repeated. The second code's response to finite fields didn't converge.", "VASP calculated the Born charges from Berry phases, and the vibrations at Γ from displacements, in r²SCAN+rVV10, for the crystal as our DFT code relaxed it.", "Born charges in e, as means over directions: Cu +0.63 (principal values +0.45, +0.67 and +0.76), Sb +3.58 (principal values +1.91, +3.86 and +4.97), S1 −1.88 (principal values −3.52, −1.48 and −0.66), S2 −2.32 (principal values −2.80, −2.21 and −1.96).", "Optical vibrations at Γ, without the longitudinal shift, run from 34 to 346 cm⁻¹, and number 45. The lowest one's kinetic energy is 79% Sb and 15% S, and the highest one's 88% S and 11% Sb. With our DFT code's electronic permittivity, the highest frequency with the field of a long polar wave is 348 cm⁻¹.", "With our DFT code's electronic part, whose mean is 12.33, VASP's charges and vibrations give a static permittivity of 14.6 along a, 37.3 along b and 17.0 along c, with a mean of 23.0. For a field straight across the layers it is 17.0. The polar vibrations' mean frequency, weighted by what each adds and taken over inverse squares, is 86 cm⁻¹."]}, "run_times": {"this_calculation": ["VASP, r²SCAN+rVV10 finite-field permittivity and Born charges with their ground state, with its SCF unconverged (16 atoms, 120 k-points): 14 h on 16 vCPUs (AMD EPYC).", "VASP, r²SCAN+rVV10 single point with Berry-phase polarisation, 17 runs (16 atoms, 180 k-points): 7.8 to 39 min each on 16 vCPUs, summing to 4.9 h.", "VASP, r²SCAN+rVV10 forces in one displaced cell for Γ phonons, 16 runs (16 atoms, 80 k-points): 4.9 to 13 min each on 16 vCPUs, summing to 2.2 h.", "Together these used 337 vCPU-hours."]}}